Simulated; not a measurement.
{"formula": "ScNiRuIn", "space_group": "Pmmm", "property": "orbital make-up of the electronic states", "method": {"name": "r²SCAN, with Löwdin's projections of the states", "program": "our DFT code", "known_error": "In our tests on 61 crystals, our DFT code and VASP agreed within 0.05 eV on a centre and 1 point on a share nine times in ten, but another choice of orbitals often changes a share by 10 to 60% of itself, and typically moves a centre by 0.1 eV, or by 0.3 for an early metal's d and 0.7 for a metal's p."}, "notes": ["Our DFT code projects the states on free atoms' orbitals, made orthogonal by Löwdin's method, and our own script averages over energy, so counts and shares are approximate.", "A shell's centre is the mean energy of the middle 80% of its filled states, over all its element's atoms, and its marks are the means around their 10% and 90% points. Its count includes its share of the bonds, so a formally empty shell has one too.", "Energies are from the Fermi level, and states are counted down to −12 eV, or −17 for Sc 3d, In 5s and In 5p. A shell may have gaps between its marks, so its centre is a mean and needn't be a level. Weight in a distant band can pull a mark far out, and the centre too.", "Densities of states are of both spins, and are converged to about 5%, except beside narrow peaks and in dips. Those at the Fermi level are averaged over about 0.1 eV, so beside a steep edge they take in its tail.", "The rest of the states lies in shells that aren't named, such as most elements' outer s, or in no orbital, as between the atoms. Most metals' empty p shells aren't projected on, so their neighbours' counts and shares take in part of that weight.", "The d shell of Sc is wide enough to take in part of the neighbours' states, so its weight in the filled states and at the Fermi level can be too high.", "These states are calculated without spin–orbit coupling, which would split In 5p."], "values": {"filled_shells": {"Sc 3d": {"electrons_per_atom": 1.8, "centre_eV": -2.48, "lower_mark_eV": -4.8, "upper_mark_eV": -0.8}, "Ni 3d": {"electrons_per_atom": 8.9, "centre_eV": -1.9, "lower_mark_eV": -3.0, "upper_mark_eV": -1.1}, "Ru 4d": {"electrons_per_atom": 7.6, "centre_eV": -2.2, "lower_mark_eV": -3.8, "upper_mark_eV": -1.0}, "In 5s": {"electrons_per_atom": 1.1, "centre_eV": -6.75, "lower_mark_eV": -8.4, "upper_mark_eV": -3.6}, "In 5p": {"electrons_per_atom": 2.4, "centre_eV": -3.33, "lower_mark_eV": -6.0, "upper_mark_eV": -1.1}}, "states_at_the_fermi_level_per_eV_per_atom": 0.19, "mean_states_per_eV_per_atom_in_ranges_from_the_fermi_level": {"−1.5 to 0 eV": 0.94, "−0.3 to 0 eV": 0.22, "0 to 0.3 eV": 0.23, "0 to 1.5 eV": 0.53}, "shares_at_the_fermi_level_percent": {"Ru 4d": 24, "Sc 3d": 22, "Ni 3d": 19, "In 5p": 16, "In 5s": 1, "the rest": 18}, "states_at_the_fermi_level_per_eV_per_atom_of_its_element": {"Sc 3d": 0.16, "Ni 3d": 0.14, "Ru 4d": 0.18, "In 5s": 0.01, "In 5p": 0.12}}, "structure": {"cell": {"a": 3.336, "b": 4.247, "c": 4.424}, "sites": [["Sc", "1a", 0, 0, 0], ["Ni", "1d", 0.5, 0, 0.5], ["Ru", "1f", 0.5, 0.5, 0], ["In", "1g", 0, 0.5, 0.5]], "relaxed_in": "r²SCAN", "starting_structure": "a calculated one from the Alexandria database"}, "ground_state": {"method": "r²SCAN", "program": "our DFT code", "energy_above_hull_meV_per_atom": 0, "magnetic_order": "none"}, "notes_on_the_results": {"notes": ["Within 1.5 eV of the Fermi level the density of states, per eV and atom and averaged over about 0.1 eV, is highest (2.05) at the lower end of that range. Within 1.5 eV of the Fermi level it is lowest (0.18) at +0.05 eV."]}, "run_times": {"this_property": ["Our DFT code, r²SCAN single point with density of states (4 atoms, 792 k-points, 4,800-point k-mesh for the density of states): 35 s on 4 vCPUs (AMD EPYC)."]}}